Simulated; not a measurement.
{"formula": "Ti5AlSb2", "space_group": "I4/mcm", "property": "phonon spectrum", "method": {"name": "harmonic phonons by finite displacements in r²SCAN", "program": "The DFT code for the forces and phonopy 4.13 for the interpolation, with our own scripts for the force constants and sums", "known_error": "In our tests on crystals that r²SCAN makes metals without moments, the entropy at 298 K was typically 2% from the measured one and at worst 13% too low (13 crystals), the highest optical frequency at Γ, without any longitudinal shift, typically 4% and at worst 14% (14), and the zone's boundary wasn't tested."}, "notes": ["The force constants are from frozen waves at 8 distinct wavevectors, on a superlattice that is at least 20 Å across.", "The electrons are smeared by 0.15 eV, which weakens any anomaly that comes from the Fermi surface.", "The sums over the modes are given whether or not the crystal survives to each temperature, and leave out anharmonicity, thermal expansion and the electrons' part.", "The k-points can move a metal's low modes far: in our tests a denser mesh raised one by half in one metal, and made a large imaginary one real in another.", "An instability that the Fermi surface causes between the calculated wavevectors could be missed, as could a weak one to a uniform strain.", "The Debye temperature is that of a Debye spectrum with the same mean frequency, and can lie far from the usual one, which rests on the sound waves.", "The dispersion's lines are in the reciprocal axes of the conventional cell, and run from Γ up to the wave that doubles the primitive cell. A point with * is interpolated, which is least sure for the lowest branches, and can make a real mode imaginary.", "Wavevectors q are in the reciprocal axes of the conventional cell. After ≡ comes the shortest equivalent one.", "The values leave out spin–orbit coupling."], "values": {"has_imaginary_modes": false, "highest_frequency_cm-1": 442, "optical_frequencies_at_gamma_cm-1": [85, 85, 87, 103, 109, 109, 139, 147, 147, 147, 150, 156, 167, 168, 168, 185, 186, 186, 187, 201, 203, 204, 204, 209, 217, 217, 247, 247, 250, 253, 253, 255, 255, 269, 273, 276, 276, 281, 289, 318, 318, 335, 335, 336, 442], "frequencies_at_zone_boundary_cm-1": {"q = (1/2, 1/2, 0)": [58, 68, 70, 70, 82, 90, 102, 116, 121, 122, 122, 127, 145, 145, 155, 161, 168, 178, 180, 191, 192, 195, 200, 203, 207, 210, 216, 216, 225, 240, 248, 250, 253, 255, 257, 260, 263, 264, 272, 273, 278, 291, 316, 318, 336, 336, 338, 442], "q = (0, 0, 1) ≡ (1, 0, 0)": [66, 70, 76, 76, 81, 81, 101, 104, 105, 105, 125, 146, 148, 148, 166, 166, 168, 181, 193, 193, 196, 197, 201, 205, 205, 213, 213, 218, 225, 238, 238, 239, 248, 248, 251, 251, 265, 271, 273, 274, 288, 288, 317, 317, 337, 338, 338, 442], "q = (1/2, 0, 1/2)": [85, 85, 93, 93, 97, 97, 110, 110, 122, 122, 141, 141, 146, 146, 155, 155, 182, 182, 183, 183, 188, 188, 200, 200, 206, 206, 223, 223, 240, 240, 246, 246, 249, 249, 254, 254, 269, 269, 275, 275, 282, 282, 331, 331, 331, 331, 369, 369]}, "dispersion_cm-1": {"(ζ, 0, 0)": {"ζ = 0": [0, 0, 0, 85, 85, 87, 103, 109, 109, 139, 147, 147, 147, 150, 156, 167, 168, 168, 185, 186, 186, 187, 201, 203, 204, 204, 209, 217, 217, 247, 247, 250, 253, 253, 255, 255, 269, 273, 276, 276, 281, 289, 318, 318, 335, 335, 336, 442], "ζ = 1/2*": [46, 55, 78, 81, 91, 95, 96, 101, 103, 119, 120, 130, 140, 162, 167, 168, 171, 178, 184, 189, 193, 197, 200, 202, 207, 210, 213, 217, 222, 240, 240, 248, 248, 252, 252, 265, 265, 272, 272, 278, 280, 287, 317, 317, 336, 336, 338, 442], "ζ = 1": [66, 70, 76, 76, 81, 81, 101, 104, 105, 105, 125, 146, 148, 148, 166, 166, 168, 181, 193, 193, 196, 197, 201, 205, 205, 213, 213, 218, 225, 238, 238, 239, 248, 248, 251, 251, 265, 271, 273, 274, 288, 288, 317, 317, 337, 338, 338, 442]}, "(ζ, ζ, 0)": {"ζ = 0": [0, 0, 0, 85, 85, 87, 103, 109, 109, 139, 147, 147, 147, 150, 156, 167, 168, 168, 185, 186, 186, 187, 201, 203, 204, 204, 209, 217, 217, 247, 247, 250, 253, 253, 255, 255, 269, 273, 276, 276, 281, 289, 318, 318, 335, 335, 336, 442], "ζ = 1/4*": [34, 38, 71, 80, 84, 85, 99, 102, 113, 129, 131, 133, 151, 155, 159, 166, 168, 175, 181, 188, 189, 198, 198, 202, 206, 208, 211, 218, 220, 243, 246, 250, 252, 253, 254, 260, 267, 271, 273, 275, 285, 286, 317, 318, 335, 335, 337, 442], "ζ = 1/2": [58, 68, 70, 70, 82, 90, 102, 116, 121, 122, 122, 127, 145, 145, 155, 161, 168, 178, 180, 191, 192, 195, 200, 203, 207, 210, 216, 216, 225, 240, 248, 250, 253, 255, 257, 260, 263, 264, 272, 273, 278, 291, 316, 318, 336, 336, 338, 442]}, "(0, 0, ζ)": {"ζ = 0": [0, 0, 0, 85, 85, 87, 103, 109, 109, 139, 147, 147, 147, 150, 156, 167, 168, 168, 185, 186, 186, 187, 201, 203, 204, 204, 209, 217, 217, 247, 247, 250, 253, 253, 255, 255, 269, 273, 276, 276, 281, 289, 318, 318, 335, 335, 336, 442], "ζ = 1/2*": [73, 73, 79, 92, 92, 110, 111, 120, 135, 135, 142, 142, 147, 150, 151, 151, 173, 179, 185, 191, 191, 192, 192, 192, 208, 208, 220, 221, 242, 242, 247, 248, 248, 251, 255, 255, 255, 264, 277, 279, 285, 285, 329, 329, 332, 332, 368, 369], "ζ = 1": [66, 70, 76, 76, 81, 81, 101, 104, 105, 105, 125, 146, 148, 148, 166, 166, 168, 181, 193, 193, 196, 197, 201, 205, 205, 213, 213, 218, 225, 238, 238, 239, 248, 248, 251, 251, 265, 271, 273, 274, 288, 288, 317, 317, 337, 338, 338, 442]}}, "density_of_states": {"bin_width_cm-1": 25, "percent_of_modes": [0, 0, 3, 9, 8, 8, 7, 13, 11, 11, 11, 7, 4, 7, 0, 1, 0, 1]}, "mean_frequency_cm-1": 206, "mean_frequency_by_element_cm-1": {"Ti": 210, "Al": 313, "Sb": 142}, "debye_temperature_of_the_mean_frequency_K": 395, "widest_gap_cm-1": 0, "zero_point_energy_meV_per_atom": 38.3, "vibrational_free_energy_meV_per_atom": {"50 K": 38, "100 K": 36, "200 K": 21, "298 K": -4, "600 K": -122, "1000 K": -337}, "vibrational_entropy_J_per_K_mol_atoms": {"50 K": 2.0, "100 K": 8.0, "200 K": 19.9, "298 K": 28.6, "600 K": 45.2, "1000 K": 57.7}, "isochoric_heat_capacity_J_per_K_mol_atoms": {"50 K": 4.8, "100 K": 13.1, "200 K": 20.5, "298 K": 22.8, "600 K": 24.4, "1000 K": 24.7}, "isochoric_specific_heat_at_298_K_J_per_g_K": 0.357, "mean_on_site_force_constant_N_per_m": {"Ti": 135, "Al": 166, "Sb": 176}, "rms_displacement_along_one_axis_at_298_K_Å": {"Ti": 0.075, "Al": 0.072, "Sb": 0.073}, "rms_displacement_along_one_axis_at_0_K_Å": {"Ti": 0.044, "Al": 0.048, "Sb": 0.035}, "rms_displacement_by_axis_at_298_K_Å": {"Ti": {"c": 0.079, "perpendicular to c": 0.074}, "Al": {"c": 0.065, "perpendicular to c": 0.076}, "Sb": {"c": 0.083, "perpendicular to c": 0.068}}}, "structure": {"cell": {"a": 10.457, "c": 5.208}, "sites": [["Ti", "4b", 0, 0.5, 0.25], ["Ti", "16k", 0.0758, 0.2182, 0], ["Al", "4a", 0, 0, 0.25], ["Sb", "8h", 0.1633, 0.6633, 0]], "relaxed_in": "r²SCAN", "starting_structure": "a calculated one from the Materials Cloud three-dimensional crystals database, as copied in the data set Massive Atomic Diversity"}, "ground_state": {"method": "r²SCAN", "program": "dft", "energy_above_hull_meV_per_atom": 0, "magnetic_order": "none"}, "notes_on_the_results": {"notes": ["The zone's boundary is listed only where a wave doubles the cell. The softest mode there has 58% of its kinetic energy on Sb and 37% on Ti, and moves the atoms mostly along c. Sb moves furthest.", "The spectrum has no gap wider than 6 cm⁻¹."]}, "run_times": {"this_property": ["r²SCAN single point, 65 runs: from 14 s (16 atoms, 384 k-points) to 13 min (96 atoms, 64 k-points) on 16 vCPUs, summing to 5.7 h.", "phonopy, phonon spectrum and thermal properties from given force constants (16 atoms): 2 s on 4 vCPUs (AMD EPYC).", "phonopy, phonon density of states from given force constants (16 atoms): 2 s on 4 vCPUs (AMD EPYC).", "phonopy, phonon dispersion from given force constants (16 atoms): 2 s on 4 vCPUs (AMD EPYC).", "Together these used 92 vCPU-hours."]}}